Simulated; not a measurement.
{"formula": "Sc2MgAu", "space_group": "P4/mmm", "property": "orbital make-up of the electronic states", "method": {"name": "r²SCAN, with Löwdin's projections of the states", "program": "our DFT code", "known_error": "In our tests on 61 crystals, our DFT code and VASP agreed within 0.05 eV on a centre and 1 point on a share nine times in ten, but another choice of orbitals often changes a share by 10 to 60% of itself, and typically moves a centre by 0.1 eV, or by 0.3 for an early metal's d and 0.7 for a metal's p."}, "notes": ["Our DFT code projects the states on free atoms' orbitals, made orthogonal by Löwdin's method, and our own script averages over energy, so counts and shares are approximate.", "A shell's centre is the mean energy of the middle 80% of its filled states, over all its element's atoms, and its marks are the means around their 10% and 90% points. Its count includes its share of the bonds, so a formally empty shell has one too.", "Energies are from the Fermi level, and states are counted down to −12 eV, or −17 for Sc 3d. A shell may have gaps between its marks, so its centre is a mean and needn't be a level. Weight in a distant band can pull a mark far out, and the centre too.", "Densities of states are of both spins, and are converged to about 5%, except beside narrow peaks and in dips. Those at the Fermi level are averaged over about 0.1 eV, so beside a steep edge they take in its tail.", "The rest of the states lies in shells that aren't named, such as most elements' outer s, or in no orbital, as between the atoms. Most metals' empty p shells aren't projected on, so their neighbours' counts and shares take in part of that weight.", "The d shell of Sc is wide enough to take in part of the neighbours' states, so its weight in the filled states and at the Fermi level can be too high.", "These states are calculated without spin–orbit coupling, which would split Au 5d."], "structure": {"cell": {"a": 4.765, "c": 3.584}, "sites": [["Sc", "2e", 0, 0.5, 0.5], ["Mg", "1a", 0, 0, 0], ["Au", "1c", 0.5, 0.5, 0]], "relaxed_in": "r²SCAN", "starting_structure": "a calculated one from the Alexandria database"}, "values": {"filled_shells": {"Sc 3d": {"electrons_per_atom": 2.0, "centre_eV": -1.64, "lower_mark_eV": -4.9, "upper_mark_eV": -0.3}, "Au 5d": {"electrons_per_atom": 9.6, "centre_eV": -5.07, "lower_mark_eV": -5.5, "upper_mark_eV": -4.4}}, "states_at_the_fermi_level_per_eV_per_atom": 0.28, "mean_states_per_eV_per_atom_in_ranges_from_the_fermi_level": {"−1.5 to 0 eV": 0.68, "−0.3 to 0 eV": 0.46, "0 to 0.3 eV": 0.38, "0 to 1.5 eV": 1.08}, "shares_at_the_fermi_level_percent": {"Sc 3d": 63, "Au 5d": 6, "the rest": 31}, "states_at_the_fermi_level_per_eV_per_atom_of_its_element": {"Sc 3d": 0.35, "Au 5d": 0.065}}, "ground_state": {"method": "r²SCAN", "program": "our DFT code", "energy_above_hull_meV_per_atom": 66, "magnetic_order": "none"}, "notes_on_the_results": {"notes": ["Within 1.5 eV of the Fermi level the density of states, per eV and atom and averaged over about 0.1 eV, is highest (1.64) at +0.50 eV. Within 1.5 eV of the Fermi level it is lowest (0.28) at the Fermi level."]}, "run_times": {"this_property": ["Our DFT code, r²SCAN single point with density of states (4 atoms, 640 k-points, 3,528-point k-mesh for the density of states): 30 s on 4 vCPUs (Intel Xeon)."]}}